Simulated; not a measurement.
{"subject": "Diffusion of one Mn adatom on Al(111)", "series": ["Adatoms on Al(111), in which the adatom changes", "Mn adatoms on metals' close-packed faces, in which the substrate's metal changes"], "substrate": "The cell has Al₆₄ and one adatom, in 11.28 × 11.28 Å at 60°, and is 22.4 Å high. It was cut from the fcc crystal (a = 3.990 Å in r²SCAN+rVV10), with close-packed rows along x, and its lowest 32 atoms are held. The clean slab was relaxed in each semilocal method, also from one random shake, which found nothing lower by over 0.02 eV. No other reconstruction was tried, whatever the real face does.", "method": {"r²SCAN+rVV10": "Plane-wave PAW in the DFT code, with a cutoff of 510 eV (the middle of a smooth one), 3 × 3 k-points centred on Γ, Gaussian smearing of 0.15 eV extrapolated to zero, and a dipole correction. Spin is collinear, with a free moment. Each site and saddle is converged to 0.03 eV/Å on DFT's own forces, and each saddle's DFT curvature along its path is negative or nearly zero, unless a doubt says otherwise. Forces had an SCF tolerance of 1e-6 eV an atom, which is looser than the default. Each energy had the default, and the program's search for lower electronic states.", "PBEsol": "Converged in the same way at its own lattice constant (+0.6%), with a cutoff of 420 eV. Its points began at r²SCAN+rVV10's, and it had no search of its own for other sites or paths.", "RPBE": "Converged in the same way at its own lattice constant (+1.9%), with a cutoff of 420 eV. Its points began at r²SCAN+rVV10's, and it had no search of its own for other sites or paths.", "search": "The learned potential PET-OMat-S v1.0.0, corrected to this case's 13 r²SCAN+rVV10 points, proposed the structures. From 6 unlike places it found 2 sites and traced 2 paths between sites, and 4 exchanges with one surface atom, of which DFT followed the lowest if it came within about 0.6 eV of the hops. Every energy here is DFT's, but which sites a saddle joins, and the stability of each point in other directions, rest on that corrected potential. An exchange that DFT didn't follow can still end far below the adatom's lowest site.", "left_out": "The energies have no zero-point or thermal part, and no spin–orbit coupling. The cell is neutral, and the surface has no defects but those named."}, "known_errors": ["Against 87 measured barriers on flat faces, mostly of metals, r²SCAN+rVV10's median error is 26% (0.08 eV), more often too high than too low, which misses our mark of 20%. Between cases that share an adatom or a substrate and differ by over 0.1 eV, it has the right order in 169 of 186 pairs, with a mean error of 47% of the mean difference. The measurements have errors too, and those of different laboratories sometimes differ severalfold. On the 67 that all three have, the median errors are 25% in r²SCAN+rVV10, 26% in PBEsol and 19% in RPBE.", "Against 26 measured adsorption energies of metal atoms, nearly all on metals, r²SCAN+rVV10's median error is 26% (0.53 eV; always guessing the measured median gives 15%), and it binds too strongly in 21. That misses our mark of 10%.", "A harder search from other starts, begun on another potential, was made for 24 random cases of this sort. It changed none of 31 barriers by over 0.03 eV, and 2 more had a value in only one of the searches. Rearranged structures are only met by chance, and it met one over 0.1 eV below the usual search's lowest in 1 of those cases. In one its lowest site was 1.6 eV (20%) higher.", "In 15 random cases on flat metals, two more layers with a finer k-mesh and more vacuum changed barriers by a mean of 0.01 eV (2% of their mean size) and at most 0.03 eV, and adsorption energies by a mean of 0.04 eV (1% or less of their mean size) and at most 0.14 eV. In 1 case the larger cell gave no barrier. In one more the two cells' lowest sites were unlike structures, 2.8 eV apart.", "In 11 random cases on flat metals, a wider cell changed barriers by a mean of 0.01 eV (3% of their mean size) and at most 0.07 eV, and adsorption energies by a mean of 0.04 eV (1% of their mean size) and at most 0.11 eV. In one more the two cells' lowest sites were unlike structures, 1.1 eV apart."], "meanings": "An adsorption energy is from the clean slab and the free atom, and is negative where the atom binds. A barrier for hopping is the highest saddle on the lowest route that was found from the adatom's lowest site to a copy of it, less that site's energy. A structure counts as rearranged, and not as a site, if an atom of the slab has left its place, or if the adatom lies over 2 Å below where it would touch the slab from above (by covalent radii).", "energies_eV": {"barrier for hopping, in the easiest direction": {"r²SCAN+rVV10": 0.037, "PBEsol": 0.043, "RPBE": 0.034}, "adsorption energy": {"r²SCAN+rVV10": -2.138, "PBEsol": -2.514, "RPBE": -1.849}}, "agreement_between_methods": ["The barrier for hopping spans 0.009 eV among these 3 methods, or 24% of their mean size.", "The adsorption energy spans 0.665 eV among these 3 methods, or 31% of their mean size.", "They agree on the sign of each energy that more than one of them gives."], "rates_per_second": {"about": "At 25, 100, 250 and 400 °C, for crossing one copy of that saddle from the site that its barrier counts from, by transition-state theory with no tunnelling or recrossing. Every method takes r²SCAN+rVV10's prefactors, which treat the adatom alone, on a held slab, as a quantum harmonic oscillator. The prefactors haven't been checked against measurements, and an error of 0.1 eV in a barrier changes a rate 49-fold at 25 °C and 5.6-fold at 400 °C.", "hopping, in the easiest direction": {"prefactor": "2.2e12, 2.2e12, 2.2e12, 2.2e12 (from vibrations of 2.6, 2.6 and 4.5 THz at the site, and 3.0 and 4.5 THz across the saddle)", "note": "The barrier is under 3 kT from 25 °C in r²SCAN+rVV10, PBEsol and RPBE. The motion is then no longer by separate hops, and the rate is only a scale.", "r²SCAN+rVV10": "5.3e11, 7.0e11, 9.7e11, 1.2e12", "PBEsol": "4.2e11, 5.8e11, 8.5e11, 1.1e12", "RPBE": "5.9e11, 7.7e11, 1.0e12, 1.2e12", "fastest_over_slowest": "1.4, 1.3, 1.2, 1.2"}}, "routes_in_r²SCAN+rVV10": {"barrier for hopping, in the easiest direction": "Routes of this height span the whole plane. On the corrected potential one of them has 2 moves, of 1.6 and 1.6 Å, and advances by (-1.4, -2.4) Å."}, "sites_and_saddles_in_r²SCAN+rVV10": {"lowest site": {"place": "an hcp hollow (above an atom of the second layer)", "nearest_neighbours_A": "3 Al at 2.63", "height_over_the_clean_slab's_outermost_atom_A": 2.02, "most_displaced_atom_of_the_slab": "Al, by 0.07 Å", "adatom's_Hirshfeld_moment_muB": 4.75, "cell's_moment_muB": 4.78, "change_in_the_work_function_eV": -0.2, "atoms_around_the_adatom_A": "Mn 0.00 0.00 0.00; Al 1.47 0.85 -2.01; Al 0.00 -1.69 -2.02; Al -1.47 0.85 -2.01; Al 2.84 -1.64 -1.99; Al -2.84 -1.64 -1.99; Al 0.00 3.28 -1.99"}, "saddle of the hop": {"energy_over_the_lowest_site_eV": 0.037, "place": "0.3 Å from an fcc hollow (above no atom of the second layer)", "nearest_neighbours_A": "2 Al at 2.60, 1 Al at 2.74", "height_over_the_clean_slab's_outermost_atom_A": 2.03, "most_displaced_atom_of_the_slab": "Al, by 0.10 Å", "adatom's_Hirshfeld_moment_muB": 4.75, "cell's_moment_muB": 4.86, "change_in_the_work_function_eV": -0.2, "adatom's_rough_share_of_the_motion_along_the_path": 0.8, "atoms_around_the_adatom_A": "Mn 0.00 0.00 0.00; Al 1.20 -1.05 -2.06; Al -0.31 1.56 -2.06; Al -1.68 -0.97 -1.93; Al 2.50 1.44 -1.95; Al -0.28 -3.44 -2.01; Al -3.12 1.48 -2.01"}, "other site 1": {"energy_over_the_lowest_site_eV": 0.03, "place": "an fcc hollow (above no atom of the second layer)", "nearest_neighbours_A": "3 Al at 2.64", "height_over_the_clean_slab's_outermost_atom_A": 2.04, "most_displaced_atom_of_the_slab": "Al, by 0.06 Å", "adatom's_Hirshfeld_moment_muB": 4.75, "cell's_moment_muB": 4.87, "change_in_the_work_function_eV": -0.21, "atoms_around_the_adatom_A": "Mn 0.00 0.00 0.00; Al 1.45 -0.85 -2.03; Al -0.01 1.69 -2.03; Al -1.47 -0.84 -2.03; Al 2.81 1.63 -2.01; Al -0.01 -3.26 -2.01; Al -2.84 1.63 -2.01"}}, "clean_surface": {"work_function_eV": {"r²SCAN+rVV10": 4.14, "PBEsol": 4.09, "RPBE": 3.94}}, "free_atom": {"moment_muB": {"r²SCAN+rVV10": 5.0, "PBEsol": 5.0, "RPBE": 5.0}}, "run_times": ["r²SCAN+rVV10 relaxation of a bulk metal in the DFT code (1 atoms): 7 s on 8 vCPUs (AMD EPYC).", "r²SCAN+rVV10 relaxation of a clean slab (64 atoms): 74 s on 16 vCPUs (AMD EPYC).", "search for sites and paths on the learned potential PET-OMat-S v1.0.0 (65 atoms): 191 s on 8 vCPUs (AMD EPYC).", "r²SCAN+rVV10 single points that steer the search in the DFT code, 5 runs (65 atoms): 37 to 149 s each on 16 vCPUs (AMD EPYC, AMD EPYC 9755, Intel Xeon, Intel Xeon 6975P-C).", "search for sites and paths on the learned potential PET-OMat-S v1.0.0, corrected to the DFT points so far, 2 runs (65 atoms): 106 to 212 s each on 8 vCPUs (Intel Xeon).", "r²SCAN+rVV10 points that settle a minimum, and its search for lower states, in the DFT code, 2 runs (65 atoms): 166 to 235 s each on 16 vCPUs (AMD EPYC, Intel Xeon 6975P-C).", "r²SCAN+rVV10 points that settle a saddle, and its search for lower states, in the DFT code (65 atoms): 240 s on 16 vCPUs (Intel Xeon).", "r²SCAN+rVV10 single point of a clean slab, with the search for lower states, in the DFT code (64 atoms): 131 s on 16 vCPUs (AMD EPYC).", "r²SCAN+rVV10 states of a free atom in the DFT code (1 atoms): 39 s on 8 vCPUs (AMD EPYC).", "r²SCAN+rVV10 single points for the adatom's vibrations in the DFT code, 2 runs (65 atoms): 309 to 472 s each on 16 vCPUs (Intel Xeon).", "PBEsol relaxation of a bulk metal in the DFT code (1 atoms): 5 s on 8 vCPUs (AMD EPYC).", "PBEsol relaxation of a clean slab, 2 runs (64 atoms): 7 to 40 s each on 16 vCPUs (AMD EPYC).", "PBEsol single point of a clean slab, with the search for lower states, in the DFT code (64 atoms): 60 s on 16 vCPUs (AMD EPYC).", "PBEsol states of a free atom in the DFT code (1 atoms): 10 s on 8 vCPUs (AMD EPYC).", "PBEsol points that settle a minimum, and its search for lower states, in the DFT code, 2 runs (65 atoms): 123 to 174 s each on 16 vCPUs (AMD EPYC 9755).", "PBEsol points that settle a saddle, and its search for lower states, in the DFT code (65 atoms): 225 s on 16 vCPUs (Intel Xeon).", "RPBE relaxation of a bulk metal in the DFT code (1 atoms): 6 s on 8 vCPUs (AMD EPYC).", "RPBE relaxation of a clean slab, 2 runs (64 atoms): 7 to 44 s each on 16 vCPUs (AMD EPYC).", "RPBE single point of a clean slab, with the search for lower states, in the DFT code (64 atoms): 57 s on 16 vCPUs (AMD EPYC).", "RPBE states of a free atom in the DFT code (1 atoms): 13 s on 8 vCPUs (AMD EPYC).", "RPBE points that settle a minimum, and its search for lower states, in the DFT code, 2 runs (65 atoms): 83 to 368 s each on 16 vCPUs (AMD EPYC 9755, Intel Xeon).", "RPBE points that settle a saddle, and its search for lower states, in the DFT code (65 atoms): 106 s on 16 vCPUs (AMD EPYC)."]}